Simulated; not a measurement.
{"title": "H• breaking the Si–Si back bond of (*Si)₂(*SiH)SiH, on Si(100)-(2×1), with one H on each dimer atom (strained by +2%)", "sort": "a radical's attack on a back bond", "process": "chemical etching, by neutral molecules or atoms in a vacuum, with no ions, light or solvent", "equation": "(*Si)₂(*SiH)SiH + H(g) → (*Si)(*SiH)SiH₂ + *Si•", "notation": "A star marks an atom that is bound to the rest of the solid, a dot a dangling bond, and (g) one molecule or atom in the gas.", "surface": "Si(100)-(2×1), with one H on each dimer atom. The slab was stretched by 2% along both directions of its plane, and its held atoms kept their heights.", "molecules": ["H, hydrogen atom"], "series": [{"series": "A radical breaks one of a surface atom's bonds (the etchant: H; the surface: Si(100)-(2×1), with one H on each dimer atom; the site: 1; the atom's end groups: H; the atom's bonds to the solid: 3; the atom that the radical attacks: the reacting one; the strain, in %: 2; the kind of bond: one to the solid)", "what_changes": "the bond", "here": "to *Si (a back bond)"}, {"series": "A radical breaks one of a surface atom's bonds (the etchant: H; the surface: Si(100)-(2×1), with one H on each dimer atom; the site: 1; the bond: to *Si (a back bond); the atom's end groups: H; the atom's bonds to the solid: 3; the atom that the radical attacks: the reacting one)", "what_changes": "the strain, in %", "here": "2"}], "method": {"slab": "The slab was cut from the bulk crystal, with 7 atomic layers and an H-capped back. The lowest 2 layers and their H are held. For this record DFT relaxed all but the 32 held atoms of the slab's 80 (Si₅₆H₂₄), in a periodic cell of 11.09 by 11.09 Å at 90° (1.23 nm²) that is 25 Å high. The cell's sides and the held atoms' places were set beforehand, with our DFT code, another plane-wave PAW code.", "dft": "Plane-wave PAW DFT in VASP 6.6.1, with a cutoff of 500 eV, a 2×2 mesh of k-points shifted from Γ by 0.5 and 0.5 of a step, Gaussian smearing of 0.01 eV and a dipole correction. Each gas is one molecule in a box, at the same cutoff. The PAW datasets are VASP's H_GW and Si, whose projectors are applied in real space on slabs. Structures were converged on r²SCAN+rVV10's own forces, to 0.03 eV/Å unless a doubt says otherwise, by our optimiser, in which a learned potential only chooses the next point. Each energy is then a single point from a fresh start, with its total moment held at a whole number. Where a closed shell on a slab had orbitals that polarise easily, or a narrow gap, a start with opposed moments was tried too, and a triplet if that won, if the gap was narrow or, in r²SCAN+rVV10, if one atom had filled and empty levels close together. A molecule with a small gap was tried at other total moments. Other methods began from r²SCAN+rVV10's moments, and on a slab kept an open shell's total. The lowest state is given, and that search can miss a lower one. The values in HSE06-D3(BJ), rev-vdW-DF2 and RPBE are such single points on r²SCAN+rVV10's structures, and not those methods' own minima or saddles. RPBE has no dispersion term, so can put a state that dispersion binds, as it does a large adsorbed molecule, far too high. Short launches in RPBE start each run, seed its spins, and print the charges of r²SCAN+rVV10's orbitals, which they then hold still. Their energies and forces, of which VASP can warn, aren't used. HSE06's exact exchange is on VASP's coarser grid (PRECFOCK = Fast), which by an estimate puts about 1% of such cases off by 0.02 to 0.05 eV, or over 10% of a small value.", "search": "Paths were searched with the potential PET-MAD (PET-MAD-S 1.6, learned from r²SCAN without spin), with D3(BJ) added. From 2 choices of reacting atoms it relaxed 80 poses with the bonds half made, tried to climb from 6 of them to saddles, and drove the bonds from 26 other starts, and found 0 paths. The lowest paths, if any, were then tried in DFT. A lower path, or another reaction altogether, may exist. Any barrier between the gas and the path's start wasn't searched for in DFT. Beside those counts, a second search from 26 new starts, with another learned potential, offered DFT no further path. Paths that begin after some other reaction were refused. That was so for 1 of the first search's tries, so another reaction may come first. The lowest product was also sought by a second search, from new starts. Products with no other broken bond were also sought from every side of the bond. The searches for paths gave DFT none of this step. In a further try DFT led the etchant to the bond along 5 open lines, which PET-MAD had helped to choose. On a line, one of the etchant's atoms was held near points 0.2 Å apart while the rest relaxed roughly, and was then let go. Saddles were sought freely from the humps of any line that ended as asked. Of 5 starts, 2 gave the step's new bonds with no other change, and 3 took the etchant to another atom or bond. The path that is given came from that try.", "clusters": "A value “on a cluster” is the slab's in HSE06-D3(BJ), plus the named method's less HSE06-D3(BJ)'s on H17Si9, which is cut from each structure around the reacting atoms, with H on its 12 cut bonds. A gas is its own cluster. Those runs are PySCF's, all-electron and scalar-relativistic (X2C), with density fitting and no counterpoise correction. The functionals are in x2c-TZVPPall with added diffuse functions, and the VV10 and rVV10 terms are evaluated on densities that were converged without them. Whatever the cluster leaves out, such as most of a molecule's binding by dispersion, stays the hybrid's. As a test of the cut, the change from r²SCAN+rVV10 to HSE06-D3(BJ) in the reaction energy differs by 0.05 eV between cluster and slab, or 5% of that value. In six steps of deposition, ωB97M-V's values on a cluster lay a mean 0.07 eV (6%) from its values on the whole slab in our DFT code, mostly binding more, and 0.19 eV (25%) for one adsorption.", "zero_point_terms": "They are harmonic, from the vibrations of 11 atoms at and around the reacting bonds, with all the others held. DFT's are from central differences of 0.03 Å, which soften the turning of an X–H, so that a free H₂'s or HF's reads up to about 200i cm⁻¹. "}, "known_errors": ["For five abstractions of H from silanes and germane by H or Br atoms in the gas, whose measured activation energies are 0.03 to 0.22 eV, r²SCAN+rVV10 and HSE06-D3(BJ) gave no barrier, and CCSD(T) on r²SCAN+rVV10's paths was 67% too low, so all missed our mark. The highest step of one atom's removal didn't predict the measured activation energies of eight whole etches of Si and SiO₂, and missed our mark. Three of those, all by halogens or their atoms, had a stage for which no path to a stable product was found, and the other five were off by 0.8 eV on average (about 80%). These checks, and any counts of repeated searches, are from calculations in our DFT code, another code. The quickest 26 of 28 steps that were searched afresh in both codes had the same sort of outcome, though in one a search found only a part of the path. Their r²SCAN+rVV10 barriers and other energies differed by a mean 0.018 eV (under 2%), and by at most 0.05 eV but for two reaction energies (0.13 and 0.28 eV), whose searches probably found different products. The other 2 weren't compared.", "In a random 44 steps with a whole barrier, a harder search from another seed moved that by a mean 0.04 eV (3%), and lowered no highest saddle by over 0.05 eV, but in two it found only a barrier 0.3 or 0.5 eV (5 or 48%) higher. Of eight with a partial or stray path, it lowered one by 1.05 eV (75% of those barriers' mean). Of 11 with no barrier, it gave a saddle in one. ", "Energies are electronic ones, extrapolated to no smearing, with no zero-point, thermal or entropy terms and no spin–orbit coupling. They hold for this slab and coverage, and the slab's size wasn't varied for this case."], "doubts": ["Semilocal DFT spreads an unpaired electron too widely, which usually lowers a radical's barriers, and can remove them.", "This is the flat monohydride, whereas a wafer that was last cleaned in HF is rougher and richer in H."], "reacting_bonds": {"mechanism_searched": "The radical binds to the reacting Si atom, and the bond parts. An attack on the bond's other atom is another step.", "site_and_mechanism": "directly", "bonds_to_form": ["Si49–H81"], "bonds_to_break": ["Si49–Si48"]}, "outcome": "No barrier was found along this path. DFT followed it to the reacted state. It starts 0.06 eV below the reactants apart, with the gas's nearest atom 2.7 Å from one of the surface's. The etchant was led in along one line, and was let go 1.9 Å from the atom at which it was aimed. From any point to a later one the energy rose by no more than 0.01 eV. A free etchant may well be drawn to another atom first.", "values": [{"quantity": "barrier from the path's start to its end", "definition": "No saddle was found, in r²SCAN+rVV10. The other methods didn't test that.", "eV": {"r²SCAN+rVV10": 0.0}}, {"quantity": "reaction energy", "definition": "The energy of the path's end less that of the reactants apart. It's negative where the step releases energy. The product is the minimum in which this path ends, and may not be the lowest.", "eV": {"r²SCAN+rVV10": -1.04, "HSE06-D3(BJ)": -0.99, "rev-vdW-DF2": -1.1, "RPBE": -0.89, "ωB97M-V on a cluster": -1.04}, "agreement": "The slab's 3 methods with dispersion agree on the sign, and span 0.11 eV, or 11% of r²SCAN+rVV10's value. RPBE, without dispersion, has the same sign as r²SCAN+rVV10.", "zero_point_term_to_add_eV": {"r²SCAN+rVV10": 0.19}}], "notes": ["A separate search over sites and conformers found no product of this equation alone that lies more than 0.05 eV below this path's."], "states": {"about": "All of these are r²SCAN+rVV10's, unless a key names another method. An atom's number is its place in the cell, and a bonded neighbour is any atom within about 1.3 times the sum of the covalent radii, which at a saddle can be a mere contact. Energies count from the surface before the step, with any arriving gas far away. Stiff vibrations are the harmonic ones above 1300 cm⁻¹, of the atoms around the reacting bonds alone. An atom's moment is that within its Voronoi cell. A slab's gap and edges are those of the whole thin slab at its k-points, surface states and underside included, so they aren't the material's own. Those points omit Γ, so they can overstate even the slab's gap, and serve only to compare states. The dipole is the whole cell's, and is positive where its positive end is on top. Bader's charges are left out where their basins were doubtful, and on a slab with covalent bonds between like atoms, where their signs can mislead. Hirshfeld's are on another scale, and are usually several times smaller. ", "in_order": [{"state": "the surface before the step", "is": "a minimum", "lengths_Å": {"Si49–Si48": 2.38}, "stiff_vibrations_per_cm": [2151, 2153, 2159], "bonded_neighbours_Å": {"Si48": "Si36 2.36, Si49 2.38, Si56 2.38, Si33 2.41", "Si49": "H73 1.49, Si48 2.38, Si41 2.38, Si52 2.42"}, "hirshfeld_charges_e": {"Si48": 0.0, "Si49": 0.07}, "gap_eV": {"r²SCAN+rVV10": 1.65, "HSE06-D3(BJ)": 2.08}, "band_edges_from_the_vacuum_eV": {"r²SCAN+rVV10": {"highest_filled": -5.44, "lowest_empty": -3.79}, "HSE06-D3(BJ)": {"highest_filled": -5.67, "lowest_empty": -3.59}}, "dipole_e_Å": 0.04}, {"state": "the arriving gas", "is": "an atom of H", "bonded_neighbours_Å": {"H81": "none"}, "hirshfeld_charges_e": {"H81": 0.0}, "moments_muB": {"molecule": 1.0, "H81": 1.0}}, {"state": "the path's start", "is": "no minimum, but the outer end of the line along which the etchant was led", "energy_eV": -0.06, "lengths_Å": {"Si49–H81": 3.66, "Si49–Si48": 2.38}}, {"state": "the path's end", "is": "a minimum", "energy_eV": -1.04, "lengths_Å": {"Si49–H81": 1.5, "Si49–Si48": 3.42}, "stiff_vibrations_per_cm": [2123, 2147, 2155, 2172], "bonded_neighbours_Å": {"Si48": "Si36 2.33, Si56 2.34, Si33 2.36", "Si49": "H73 1.49, H81 1.50, Si52 2.39, Si41 2.39", "H81": "Si49 1.50"}, "hirshfeld_charges_e": {"Si48": 0.02, "Si49": 0.12, "H81": -0.07}, "moments_muB": {"cell": 1.0, "Si48": 0.58}, "gap_eV": {"r²SCAN+rVV10": 0.98, "HSE06-D3(BJ)": 1.31}, "dipole_e_Å": 0.02}]}, "structures": {"about": "Positions in Å of the reacting groups and the atoms that hold them, with the vacuum along +z. The minima and saddles are r²SCAN+rVV10's. The slab is periodic in its plane, so two bonded atoms may be printed a cell apart.", "the path's start": "Si33 0.00 5.54 12.43; Si36 2.77 2.77 12.15; Si41 4.25 6.85 13.63; Si48 1.47 4.07 13.63; Si49 3.31 5.01 14.81; Si52 5.02 3.30 14.82; Si56 0.53 2.24 14.82; H73 2.94 5.37 16.21; H81 4.88 5.86 18.01", "the path's end": "Si33 -0.05 5.56 12.38; Si36 2.79 2.80 12.16; Si41 4.28 6.82 13.70; Si48 1.30 3.99 13.50; Si49 3.89 5.18 15.40; Si52 5.16 3.22 14.88; Si56 0.49 2.23 14.81; H73 2.50 4.95 15.86; H81 4.62 5.73 16.59"}, "run_times": ["search for the step's paths with the learned potential PET-MAD and D3(BJ), 2 runs (81 atoms): 802 to 1,974 s each on 16 vCPUs (AMD EPYC).", "starts for a second search with the learned potential PET-MAD and D3(BJ), 2 runs (81 atoms): 101 to 108 s each on 8 vCPUs (AMD EPYC, Intel Xeon).", "searches for saddles and their ends with a learned potential, and not DFT, 2 runs (81 atoms): 7 to 60 s each on one shared H100.", "search for the lowest product with the learned potential PET-MAD and D3(BJ) (81 atoms): 209 s on 16 vCPUs (AMD EPYC).", "single points of a molecule or a capped cluster in HSE06-D3(BJ), ωB97M-V, r²SCAN+rVV10, in a triple-zeta basis, in PySCF, 2 runs (28 to 29 atoms): 245 to 650 s each on 16 vCPUs (AMD EPYC).", "single points of a molecule or a capped cluster in HSE06-D3(BJ), ωB97M-V, r²SCAN+rVV10, in a triple-zeta basis, in PySCF, 3 runs (1 to 26 atoms): 7 to 1,144 s each on 8 vCPUs (AMD EPYC, Intel Xeon).", "search for open lines to the bond with the learned potential PET-MAD and D3(BJ) (81 atoms): 240 s on 16 vCPUs (AMD EPYC).", "first guesses at the step's saddles with the learned potential PET-MAD and D3(BJ) (81 atoms): 111 s on 16 vCPUs (AMD EPYC).", "relaxations with a learned potential, and not DFT (81 atoms): 12 s on one shared H100.", "checks of the proposed structures with the learned potential PET-MAD and D3(BJ) (81 atoms): 19 s on 8 vCPUs (AMD EPYC).", "search for an intact product with the learned potential PET-MAD and D3(BJ) (81 atoms): 328 s on 16 vCPUs (AMD EPYC)."]}